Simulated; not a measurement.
{"formula": "Gd2MoO3(SeO3)3", "space_group": "P-1", "property": "refractive index and optical absorption", "method": {"name": "r²SCAN by independent particles, moved to HSE06's gap, without excitons, local fields, phonons or spin–orbit coupling", "program": "dft", "known_error": "We have no test on magnets, and in our tests on 54 other crystals with direct gaps over 1.2 eV, it missed the refractive index measured below the gap by 3% on average."}, "notes": ["In a magnet one shift for all transitions is crude, and those within an ion's own shell, which colour many such crystals, are missing. r²SCAN misplaces the f levels of Gd, so the transitions from or to them are unreliable.", "The onsets share the error of HSE06's gap. In our tests on 35 oxides of early transition metals to which it gave over 4 eV, HSE06's gap was always wider than the measured one, mostly an edge of absorption, by 1.0 eV on average.", "Coordinates of k are in the reciprocal axes of the conventional cell.", "The remaining notes are on the crystal's structure and ground state.", "In a wide-gap oxide of Ti, V, Nb, Ta, Mo or W, the gap in r²SCAN is typically 0 to 15% below the measured edge of absorption, by our tests.", "r²SCAN can choose the wrong magnetic order, or give one to a crystal that really has none."], "caution": "The crystal's structure or ground state is in some doubt; see the notes after the results.", "values": {"refractive_index_at_long_wavelengths": 2.05, "electronic_permittivity": 4.21, "refractive_index_at_589_nm": 2.1, "refractive_index_at_589_nm_by_polarisation": {"at 36° from a": 2.02, "nearly perpendicular to the ab plane": 2.1, "at 40° from b": 2.19}, "birefringence_at_long_wavelengths": 0.148, "birefringence_at_589_nm": 0.175, "abbe_number": 27, "onset_of_direct_absorption_at_1_per_μm_eV": 4.27, "onset_above_band_gap_eV": 0.06, "onset_of_direct_absorption_at_10_per_μm_eV": 4.41, "direct_absorption_at_589_nm_per_μm": 0, "efficiency_of_an_ideal_solar_cell_0.5_μm_thick_by_direct_absorption_percent": 0.0}, "structure": {"cell": {"a": 6.574, "b": 7.137, "c": 10.891, "alpha": 85.13, "beta": 73.03, "gamma": 86.4}, "sites": [["Gd", "2i", 0.2043, 0.1802, 0.1668], ["Gd", "2i", 0.2684, 0.3601, 0.4897], ["Mo", "2i", 0.2787, 0.1093, 0.7927], ["Se", "2i", 0.2016, 0.6602, 0.2168], ["Se", "2i", 0.2116, 0.8601, 0.5078], ["Se", "2i", 0.3398, 0.6411, 0.8592], ["O", "2i", 0.0393, 0.1901, 0.3933], ["O", "2i", 0.0573, 0.8694, 0.1972], ["O", "2i", 0.0835, 0.601, 0.3803], ["O", "2i", 0.1005, 0.4997, 0.15], ["O", "2i", 0.1788, 0.8315, 0.8208], ["O", "2i", 0.2139, 0.1682, 0.9517], ["O", "2i", 0.2808, 0.0364, 0.5842], ["O", "2i", 0.307, 0.3254, 0.7008], ["O", "2i", 0.3557, 0.6638, 0.5416], ["O", "2i", 0.4306, 0.3457, 0.2677], ["O", "2i", 0.4444, 0.7326, 0.9629], ["O", "2i", 0.455, 0.9735, 0.2345]], "relaxed_in": "r²SCAN", "starting_structure": "a measured one from the Crystallography Open Database"}, "ground_state": {"method": "r²SCAN", "program": "dft", "energy_above_hull_meV_per_atom": 0, "magnetic_order": "antiferromagnetic", "kind_of_order_is_decided_in_this_method": false}, "notes_on_the_results": {"notes": ["Every transition is moved up by 0.98 eV, which makes the least direct gap 4.27 eV, as in HSE06. The band gap in HSE06 is 4.21 eV, and without phonons nothing is absorbed between the two.", "The transition across r²SCAN's least direct gap, at a point near k = (−0.22, 0.32, 0.18), is weak: its Kane energy 2|p|²/m is 0.22 eV, as a mean over polarisations. The first transition at that point whose mean Kane energy is 1 eV or more lies 1.97 eV higher.", "Some polarisation reaches 1 per μm at 4.27 eV, and at 4.43 eV all of them do, a spread of 0.17 eV. The first polarisation lies at 45° from a and the last at 53° from c, 84° apart.", "Up to 11 eV, the mean ε₂, smoothed by 0.1 eV, has peaks of 2.0 at 4.7 eV and 4.8 at 8.6 eV.", "The remaining notes are on the crystal's structure and ground state.", "The magnetic order is undecided, since the lowest states are too close to rank with confidence."]}, "run_times": {"this_property": ["HSE06 single point with band energies (36 atoms, 12 k-points, bands at 8 k-points, spin-polarised): 2.7 min on 16 vCPUs (AMD EPYC).", "r²SCAN single point with independent-particle optics (36 atoms, 90 k-points, 45-point k-mesh for the optics, 333 bands, k·p interpolation between the k-points, spin-polarised): 5.1 min on 16 vCPUs (AMD EPYC).", "r²SCAN single point with independent-particle optics (36 atoms, 90 k-points, 1 k-point for the optics, 114 empty bands, spin-polarised): 6.8 min on 16 vCPUs (AMD EPYC).", "Together these used 3.9 vCPU-hours."]}}